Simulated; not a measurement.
{"material": "amorphous SrTiO₃", "defect": "Zr in place of Ti", "method": "These results are calculated by density functional theory, in the hybrid HSE06 unless a key names another functional. The film is modelled by 6 periodic cells, with no surface, which were chosen from 8 for a low energy and a wide gap. First the learned potential PET-MAD-S 1.6 quenched them from the melt at about 60 K/ps, with springs to keep hot anions from pairing. r²SCAN then aged each by keeping whichever of over 100 local disturbances lowered it, and r²SCAN+rVV10 relaxed it to zero stress. Plain r²SCAN then relaxed its atoms once more. Each site is a random Ti atom of a cell. The film only relaxes about the defect, and isn't melted or annealed with it, so an impurity that was there during growth may be bonded otherwise. Our plane-wave PAW DFT code relaxed each charge at fixed volume and spin, first in r²SCAN (500 eV) from distorted starts and from the neighbouring charges' structures, and then in HSE06 (450 eV) from the best of those, at Γ. Spin–orbit coupling and zero-point motion are left out. Charged cells have Kumagai and Oba's correction, and vertical levels that of Gake et al., both in our own code, with the film's dielectric constants from perturbation theory in r²SCAN, at Γ in one to three of its cells.", "known_error": "In our tests, mostly on vacancies, H and main-group guests in oxides and nitrides, a site's thermodynamic level in HSE06 moved by 0.05 eV in VASP at the same structures (root mean square), by 0.2 in a cell four times as large, and by 0.2 with 60% more starts, which moved a mean of six sites by 0.1. Most hardly moved, and a few by 1 eV or more. Those starts moved HSE06's vertical levels by 0.4 eV, and formation energies in both HSE06 and r²SCAN by 0.2, apart from two sites in Si₃N₄. Where we compared them, HSE06's gaps of such cells lay from about 1.5 eV under measured ones (SiO₂ and AlN) to about 1 over (Nb₂O₅), so whether a level near an edge is in a real film's gap isn't settled.", "check_against_measurements": "In HSE06, eleven vertical levels in amorphous oxides were 0.9 eV from measured absorption, photoemission and detrapping energies (root mean square), which misses our bar of 0.6, though an absorption also has the attraction that these leave out. The error in a change was 1.2 eV, against 2.1 for predicting none. HSE06's thermodynamic levels in two silicate glasses failed against redox potentials in melts: under 80% of pairs were in order, and changes were worse than predicting none. A melt compensates each charge and these cells don't, and the errors follow the defect's charge, by about 1 eV for each unit.", "definitions": "A level is the Fermi level at which two relaxed charges are equal in energy, whatever barrier lies between them. A vertical level keeps the atoms of its first charge, and has no attraction between electron and hole. Each method's edges are its own highest filled and lowest empty levels of the same cell with nothing added. They can be tail states, and they and the film's own traps can lie on the miscoordinated atoms that a fast quench leaves. U is the level at which a charge gains an electron less that at which it loses one. It is given only at sites where every carrier is on or beside the defect, and the spin on the Zr changes in both steps with no bond between anions made or broken, so its mean needn't be the difference of the mean levels. A carrier counts as spread if under about half of it lies in a sphere of 15 atoms' volume. So small a cell can't hold a shallow, hydrogen-like state. A state with no unpaired electron is spin-restricted. Each method has its own state of each charge, which is the lowest that it found, except that one with a spread carrier has to be 0.7 eV lower to count, and one with a carrier trapped elsewhere 0.5 eV. Charges that weren't tried can be lower, as the film itself can trap further carriers. A bond is any contact within 0.45 Å of the covalent radii's sum that no third atom bridges at over 80°. Formation energies have the Fermi level at the method's own valence edge, and exchange atoms with ω-Zr and ω-Ti. They leave out what the glass itself gained, where undoing the defect shows a gain. If the Zr held all the change, its formal valence would be the charge plus 4. An atom's spin or share is that in its Voronoi cell.", "charges_tried": ["+1", "0", "−1"], "site": "6 of 6", "place_angstrom": [2.25, -0.34, 5.41], "bonds_of_the_Ti_that_was_there_in_r2scan": "O at 1.74, O at 1.78, O at 1.86, O at 1.92 Å", "the_host_cells_atoms_by_number_of_bonds_in_r2scan": {"O": {"3": 15, "4": 42, "5": 6}, "Sr": {"6": 11, "7": 8, "8": 1, "9": 1}, "Ti": {"4": 4, "5": 14, "6": 3}}, "structure_before_relaxing_made_from_the_r2scan_host": {"lattice_angstrom": [[11.464, -0.147, -0.447], [-0.154, 11.948, -0.421], [-0.447, -0.413, 11.428]], "positions_angstrom": {"O1": [4.31, 3.38, 9.36], "O2": [9.69, 2.87, 1.45], "O3": [8.08, 9.52, 4.26], "O4": [0.43, 6.87, 7.25], "O5": [6.58, 5.36, 3.87], "O6": [7.07, 0.87, 1.46], "O7": [7.52, 3.92, 6.36], "O8": [5.19, -0.93, 2.92], "O9": [7.19, 2.65, 3.82], "O10": [8.88, 6.12, 5.21], "O11": [7.05, 2.69, 9.05], "O12": [3.0, 1.27, 5.42], "O13": [4.78, 1.73, 2.46], "O14": [0.93, 8.01, 1.34], "O15": [8.18, -0.38, 10.66], "O16": [4.66, 0.26, 7.65], "O17": [10.14, 4.43, 7.77], "O18": [1.79, -0.39, 3.72], "O19": [7.83, 6.13, 10.12], "O20": [3.42, 10.36, 5.35], "O21": [0.75, 3.83, 2.87], "O22": [0.67, 9.39, 8.2], "O23": [5.13, 7.46, 9.71], "O24": [3.5, 4.39, 2.93], "O25": [7.54, 9.97, 1.96], "O26": [10.21, 2.98, 10.03], "O27": [7.76, 8.87, 10.9], "O28": [2.24, 0.09, 9.33], "O29": [3.18, 11.22, 0.6], "O30": [6.79, 10.86, 7.37], "O31": [3.06, 5.73, 0.04], "O32": [0.88, 8.82, 4.51], "O33": [1.3, 3.81, 8.76], "O34": [4.83, 3.07, 6.74], "O35": [3.97, 6.83, 6.81], "O36": [10.84, 1.75, 5.72], "O37": [5.46, 8.34, 3.36], "O38": [3.59, 8.27, 0.69], "O39": [1.95, 7.58, 9.74], "O40": [10.67, 0.25, 8.13], "O41": [9.93, 7.79, 8.66], "O42": [2.42, 6.94, 3.24], "O43": [9.62, 3.89, 3.94], "O44": [1.74, 13.85, 0.25], "O45": [2.19, 4.71, 5.31], "O46": [6.28, 3.77, 1.0], "O47": [10.16, 11.2, 3.99], "O48": [0.96, -0.41, 6.83], "O49": [0.28, 11.16, 10.4], "O50": [0.02, 6.1, 3.89], "O51": [5.96, 10.94, -0.27], "O52": [9.46, 11.41, 1.33], "O53": [9.42, 10.22, 6.47], "O54": [11.48, 5.94, 9.88], "O55": [5.78, 5.48, 8.02], "O56": [9.65, 5.66, 1.39], "O57": [6.95, 8.0, 7.32], "O58": [5.99, 10.86, 4.99], "O59": [8.29, 12.49, 5.51], "O60": [6.77, 7.04, 0.91], "O61": [4.46, 1.14, -0.2], "O62": [4.41, 9.28, 7.78], "O63": [10.13, 8.52, 2.48], "Sr64": [3.89, 3.49, 0.31], "Sr65": [10.22, 7.59, -0.14], "Sr66": [6.01, 0.56, 9.74], "Sr67": [2.36, 1.96, 3.14], "Sr68": [8.29, 5.99, 7.67], "Sr69": [3.59, 9.28, 10.15], "Sr70": [4.72, 6.38, 1.99], "Sr71": [8.01, 7.13, 2.96], "Sr72": [2.77, 2.01, 7.79], "Sr73": [3.09, 5.48, 8.91], "Sr74": [3.0, 9.61, 2.59], "Sr75": [2.31, 8.43, 6.42], "Sr76": [10.79, 1.31, -0.15], "Sr77": [4.66, 5.04, 5.36], "Sr78": [9.36, 1.48, 3.55], "Sr79": [5.55, 1.36, 5.23], "Sr80": [10.24, 8.23, 5.43], "Sr81": [8.5, 9.7, 8.68], "Sr82": [-0.11, 4.65, 6.13], "Sr83": [9.02, 2.29, 7.72], "Sr84": [8.36, 4.29, -0.25], "Ti85": [6.25, 9.88, 3.34], "Ti86": [-0.22, 4.34, 9.6], "Ti87": [1.97, 5.11, 3.6], "Ti88": [6.66, 7.31, 10.78], "Ti89": [2.22, 7.31, 0.08], "Ti90": [5.35, 7.49, 7.83], "Ti91": [0.61, 7.66, 3.21], "Ti92": [0.2, 7.6, 8.84], "Ti93": [10.5, 12.01, 5.73], "Ti94": [10.42, 4.31, 2.32], "Ti95": [2.57, 0.51, -0.16], "Ti96": [5.1, 0.06, 1.31], "Ti97": [4.94, 10.64, 6.63], "Ti98": [9.34, 10.14, 2.73], "Ti99": [7.82, 10.8, 5.8], "Ti100": [5.7, 3.65, 8.21], "Ti101": [0.48, 11.2, 8.55], "Ti102": [7.86, 11.07, 0.25], "Ti103": [7.96, 4.55, 4.74], "Ti104": [6.44, 2.46, 2.19], "Zr105": [2.25, -0.34, 5.41]}}, "gap_in_hse06_ev": 4.64, "gap_in_r2scan_ev": 3.29, "levels": [{"charges": "+1/0", "above_valence_edge_in_hse06_ev": 0.89, "below_conduction_edge_in_hse06_ev": 3.75, "above_valence_edge_in_r2scan_ev": 0.18, "notes_on_hse06": ["Here the spin changes on the atoms beside the Zr, and hardly on the Zr itself."]}, {"charges": "0/−1", "above_valence_edge_in_hse06_ev": 3.95, "below_conduction_edge_in_hse06_ev": 0.69, "above_valence_edge_in_r2scan_ev": 3.28, "notes_on_hse06": ["Here a carrier lies mainly on the film's atoms beyond the defect's first neighbours at charge −1, in a trap that the film has anyway or that the defect made."]}], "vertical_levels": [{"from_charge": "+1", "to_charge": "0", "above_valence_edge_in_hse06_ev": 2.78, "below_conduction_edge_in_hse06_ev": 1.86}], "states_in_hse06": [{"charge": "+1", "unpaired_electrons": 1, "carriers": "on or beside the defect", "lowest_of_the_charges_tried_at_fermi_levels": "below 0.89 eV", "formation_energy_in_r2scan_ev": -0.29, "correction_included_in_hse06_ev": 0.19, "bonds_of_the_added_Zr": "O at 2.01, O at 2.01, O at 2.02, O at 2.04, O at 2.14, O at 2.62 Å", "atoms_with_most_spin": [{"atom": "O18", "spin": 0.67, "from_the_added_atom_angstrom": 2.0, "bonds": "Zr at 2.01, Sr at 2.49, Sr at 2.67 Å"}, {"atom": "O12", "spin": 0.36, "from_the_added_atom_angstrom": 2.0, "bonds": "Zr at 2.04, Sr at 2.45, Sr at 2.59, Sr at 2.66 Å"}], "unpaired_electrons_tried_in_either_method": [1], "starts": {"HSE06": 3, "r²SCAN": 9}, "largest_force_ev_per_angstrom": 0.02, "relaxed_positions_of_atoms_that_moved_over_0.15_angstrom": {"O1": [4.21, 3.27, 9.22], "O12": [2.7, 1.03, 5.15], "O16": [4.55, 0.17, 7.59], "O18": [1.83, -0.19, 3.37], "O20": [3.27, 10.26, 5.38], "O21": [0.76, 4.09, 3.05], "O24": [3.47, 4.58, 3.11], "O32": [0.91, 9.21, 4.43], "O34": [4.8, 2.93, 6.62], "O35": [4.12, 6.74, 6.74], "O36": [10.71, 1.77, 5.88], "O40": [10.54, 0.17, 8.29], "O42": [2.41, 7.2, 3.47], "O45": [2.17, 5.02, 5.46], "O47": [10.43, 11.21, 4.07], "O48": [0.85, -0.28, 7.06], "O50": [0.01, 6.42, 4.0], "Sr64": [3.99, 3.46, 0.12], "Sr67": [2.34, 2.22, 3.03], "Sr72": [2.67, 1.89, 7.66], "Sr74": [3.19, 9.61, 2.48], "Sr75": [2.38, 8.07, 6.13], "Sr79": [5.28, 1.17, 5.02], "Ti87": [1.98, 5.37, 3.76], "Ti91": [0.59, 7.87, 3.19], "Ti93": [10.34, 12.03, 5.9], "Ti97": [4.79, 10.55, 6.59], "Zr105": [1.71, -0.75, 5.3]}}, {"charge": "0", "unpaired_electrons": 0, "lowest_of_the_charges_tried_at_fermi_levels": "above 0.89 eV and below 3.95 eV", "formation_energy_in_r2scan_ev": -0.1, "bonds_of_the_added_Zr": "O at 1.90, O at 1.98, O at 2.03, O at 2.08, O at 2.42 Å", "unpaired_electrons_tried_in_either_method": [0], "starts": {"HSE06": 1, "r²SCAN": 8}, "largest_force_ev_per_angstrom": 0.028, "relaxed_positions_of_atoms_that_moved_over_0.15_angstrom": {"O12": [2.76, 1.18, 5.35], "O18": [1.74, -0.37, 3.34], "O21": [0.76, 3.98, 3.0], "O24": [3.49, 4.52, 3.06], "O32": [0.92, 9.1, 4.49], "O36": [10.75, 1.75, 5.84], "O40": [10.55, 0.19, 8.24], "O42": [2.43, 7.1, 3.4], "O45": [2.17, 4.88, 5.42], "O48": [0.79, -0.43, 6.97], "O50": [0.03, 6.31, 3.96], "Sr74": [3.08, 9.64, 2.41], "Sr75": [2.37, 8.24, 6.28], "Sr79": [5.28, 1.23, 5.09], "Ti87": [1.98, 5.26, 3.72], "Ti91": [0.65, 7.81, 3.23], "Ti93": [10.35, 12.02, 5.85], "Zr105": [1.89, -0.59, 5.21]}}, {"charge": "−1", "unpaired_electrons": 1, "carriers": "some trapped elsewhere in the film", "lowest_of_the_charges_tried_at_fermi_levels": "above 3.95 eV", "formation_energy_in_r2scan_ev": 3.17, "correction_included_in_hse06_ev": 0.03, "bonds_of_the_added_Zr": "O at 1.90, O at 2.00, O at 2.12, O at 2.14, O at 2.34, O at 2.41 Å", "atoms_with_most_spin": [{"atom": "Ti98", "spin": 0.87, "from_the_added_atom_angstrom": 4.0, "bonds": "O at 1.86, O at 2.00, O at 2.02, O at 2.11, O at 2.12 Å"}], "unpaired_electrons_tried_in_either_method": [1], "starts": {"HSE06": 2, "r²SCAN": 8}, "largest_force_ev_per_angstrom": 0.021, "relaxed_positions_of_atoms_that_moved_over_0.15_angstrom": {"O1": [4.21, 3.32, 9.28], "O12": [2.63, 1.16, 5.3], "O18": [1.75, -0.4, 3.25], "O21": [0.76, 4.0, 2.98], "O24": [3.49, 4.53, 3.07], "O29": [3.29, 11.16, 0.48], "O32": [0.9, 9.1, 4.51], "O36": [10.74, 1.82, 5.95], "O40": [10.53, 0.13, 8.33], "O42": [2.44, 7.11, 3.44], "O45": [2.17, 4.87, 5.43], "O47": [10.6, 11.34, 4.08], "O48": [0.87, -0.3, 7.09], "O50": [0.04, 6.3, 3.98], "O52": [9.41, 11.63, 1.37], "Sr72": [2.64, 1.86, 7.65], "Sr74": [3.13, 9.63, 2.46], "Sr75": [2.36, 8.26, 6.28], "Sr79": [5.16, 1.19, 5.04], "Ti87": [1.98, 5.27, 3.74], "Ti91": [0.61, 7.81, 3.24], "Ti93": [10.41, 12.04, 5.85], "Ti97": [4.79, 10.58, 6.53], "Zr105": [1.69, -0.6, 5.14]}}]}